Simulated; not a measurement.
{"formula": "Nb2Ru4Zn3", "space_group": "P-3m1", "property": "relaxed structure and formation energy", "method": {"name": "r²SCAN", "program": "dft", "known_error": "On alloys and other crystals with few anions or none in our tests, it missed measured formation enthalpies by 0.05 eV per atom and volumes by 1.5% on average. Its competing phases and elements may have used any of our builds. Put on one zero, their energies agreed within 0.13 meV per atom in nine of ten, but about one magnetic run in fifty ended in another state."}, "notes": ["A learned potential took the relaxation's first steps, and DFT finished it. No distortion of lower symmetry was looked for, except any that an order of spins or orbitals brings, so the crystal may be unstable against one.", "The hull is built from a list of measured and predicted phases of these elements, in the same method. Most of those were relaxed by a learned potential and then loosely by DFT, which in a few left the potential's cell as it was.", "In our tests the cohesive energies of 22 transition metals missed by 0.4 eV per atom on average, and a compound carries its elements' errors in proportion.", "The states at the Fermi level are averaged over about 0.1 eV.", "A label such as Ru1 counts that element's sites, in the structure's order.", "The formation energy is relative to bcc Nb, hcp Ru and hcp Zn.", "Our list of phases has no other structure of this formula, so none was compared."], "structure": {"cell": {"a": 4.33, "c": 8.024}, "sites": [["Nb", "2d", "1/3", "2/3", 0.2168], ["Ru", "2c", 0, 0, 0.3422], ["Ru", "2d", "1/3", "2/3", 0.8915], ["Zn", "1a", 0, 0, 0], ["Zn", "2d", "1/3", "2/3", 0.559]], "relaxed_in": "r²SCAN", "before_relaxation": {"source": "a calculated one from the Alexandria database", "space_group": "P-3m1", "cell": {"a": 4.372, "c": 8.103}, "sites": [["Nb", "2d", "1/3", "2/3", 0.2167], ["Ru", "2c", 0, 0, 0.3417], ["Ru", "2d", "1/3", "2/3", 0.8915], ["Zn", "1a", 0, 0, 0], ["Zn", "2d", "1/3", "2/3", 0.5589]]}}, "values": {"formation_energy_eV_per_atom": -0.278, "energy_above_hull_meV_per_atom": 27, "cohesive_energy_eV_per_atom": 5.0, "band_gap_eV": 0.0, "states_at_fermi_level_per_eV_per_atom": 0.31, "unenhanced_sommerfeld_coefficient_mJ_per_K2_per_mol_of_atoms": 0.73, "density_g_per_cm3": 10.02, "volume_Å3_per_atom": 14.48, "magnetic_order": "none", "dimensions_of_bonding": 3, "is_polar": false, "nearest_neighbours_Å": {"Ru–Ru": 2.53, "Nb–Ru": 2.61, "Ru–Zn": 2.62}, "neighbours": {"Nb": "7 Ru (1 at 2.61, 3 at 2.65 and 3 at 2.70 Å) and 7 Zn (1 at 2.75, 3 at 3.05 and 3 at 3.08 Å)", "Ru1": "4 Ru (1 at 2.53 and 3 at 3.13 Å), 7 Zn (3 at 2.62, 1 at 2.75 and 3 at 3.05 Å) and 3 Nb at 2.70 Å", "Ru2": "4 Nb (1 at 2.61 and 3 at 2.65 Å), 4 Zn (3 at 2.65 and 1 at 2.67 Å) and 6 Ru (3 at 3.05 and 3 at 3.13 Å)", "Zn1": "8 Ru (6 at 2.65 and 2 at 2.75 Å) and 6 Nb at 3.05 Å", "Zn2": "7 Ru (3 at 2.62, 1 at 2.67 and 3 at 3.05 Å), 3 Zn at 2.67 Å and 4 Nb (1 at 2.75 and 3 at 3.08 Å)"}, "lowest_mixture_of_other_formulas": [{"formula": "NbRu2Zn", "space_group": "Fm-3m", "share_of_atoms": 0.855, "formation_energy_eV_per_atom": -0.327, "structure_is_from": "the Materials Project"}, {"formula": "RuZn6", "space_group": "Fm-3m", "share_of_atoms": 0.12, "formation_energy_eV_per_atom": -0.162, "structure_is_from": "OQMD"}, {"formula": "NbZn2", "space_group": "P6_3/mmc", "share_of_atoms": 0.026, "formation_energy_eV_per_atom": -0.232, "structure_is_from": "the Materials Project"}], "energy_above_that_mixture_meV_per_atom": 27}, "notes_on_the_results": {"notes": ["No lower state came from starting with parallel spins."]}, "run_times": {"relaxation_and_ground_state": ["The learned potential PET-MAD, first guess at the structure, which DFT may not use (9 atoms): 11 s on 4 vCPUs (AMD EPYC).", "r²SCAN single point, 5 runs (9 atoms): from 7 s (288 k-points, light settings) to 16 s (882 k-points) on 4 vCPUs (AMD EPYC), summing to 59 s.", "r²SCAN relaxation (9 atoms, 375 k-points, 6 steps): 8 s on 16 vCPUs (AMD EPYC).", "r²SCAN single point with band energies (9 atoms, 405 k-points, bands at 208 k-points): 9 s on 16 vCPUs (AMD EPYC).", "Together these used 9.2 vCPU-minutes."]}}